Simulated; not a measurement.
{"formula": "Si2Se", "space_group": "Cmcm", "property": "point defect", "of": {"defect": "As on Se's site"}, "method": {"name": "HSE06 supercell at one k-point, with the atoms held where r²SCAN+rVV10 left them after a search in PBEsol, and corrected for its size", "program": "VASP 6.6.1, with our DFT code for the band gap and the permittivities, and pydefect 0.10.1 for the correction", "known_error": "Only two deep acceptors' levels were checked, which were 0.06 and 0.13 eV deeper than measured; those tests had no host whose gap r²SCAN closes."}, "notes": ["Charges from +1 to −1 were calculated, in a supercell of 54 atoms whose images lie 10.8 Å apart. There, at one mean-value k-point, away from Γ, VASP relaxed nine defect structures with PBEsol, and then, with r²SCAN+rVV10, the best at each charge that the defect held. A relaxation stops, often at its first step in the second functional, once it is predicted to gain under 4 meV more in the first or 8 meV in the second, and that gain is counted. One that runs out of steps may have up to 50 meV left. The size correction (after Kumagai and Oba) uses a static permittivity of 7.0 to 10.6 by axis, from our DFT code's perturbation theory with r²SCAN. That functional gives this crystal a direct gap of only 0.07 eV, so the permittivity is a rough one, from a coarse k-mesh that avoids the points of high symmetry.", "Only the nearest neighbours are listed, so longer bonds may be left out."], "caution": "Some of these results are doubtful; see the notes after them.", "values": {"host_band_gap_eV": 0.5, "stable_charges": [0, -1], "transition_levels": [{"charges": "0/-1", "above_valence_band_eV": 0.45, "below_conduction_band_eV": 0.05}]}, "structure": {"cell": {"a": 3.909, "b": 19.45, "c": 3.606}, "sites": [["Si", "4c", 0, 0.0371, 0.25], ["Si", "4c", 0, 0.6048, 0.25], ["Se", "4c", 0, 0.3201, 0.25]], "relaxed_in": "r²SCAN+rVV10", "starting_structure": "a calculated one from the Alexandria database"}, "ground_state": {"method": "r²SCAN+rVV10", "program": "our DFT code", "energy_above_hull_meV_per_atom": 53, "magnetic_order": "none"}, "notes_on_the_results": {"notes": ["VASP then ran HSE06 on two of the defect's structures and on the perfect cell, with the atoms held. Those are the states that were stable in r²SCAN or might become so, and the hybrid hasn't tested any other charge. The valence-band top is the perfect cell's highest level, moved by r²SCAN's step from its k-point to the true top, and the gap of 0.5 eV is HSE06's by our DFT code.", "As the Fermi level rises through the gap, the defect's charge goes from 0 to −1. (0/−1) lies 0.45 eV above the valence-band top and 0.05 eV below the conduction-band bottom. No positive state was found to be stable in the gap.", "Counting from the valence-band top, the study from r²SCAN+rVV10's energies, in the same gap, has (0/−1) at 0.39 eV.", "At a charge of −1, it has 2 Si at 2.31 Å, where Se had 2 Si at 2.32 Å. At a charge of 0, with one unpaired electron and 69% of the atoms' spin on one As, it has 2 Si at 2.37 Å, where Se had 2 Si at 2.32 Å.", "The level (0/−1) lies so near the conduction-band bottom that the charge −1 may not be stable.", "In r²SCAN+rVV10 the crystal's bands meet or nearly do, so its step to the valence-band top is rough.", "The remaining notes are on the crystal's structure and ground state.", "The ground state's bands, in r²SCAN+rVV10, touch or overlap only slightly, and that functional can close a real gap."]}, "run_times": {"this_property": ["Our DFT code, r²SCAN single point, 2 runs (6 atoms): 5 s (80 k-points) and 9 s (640 k-points) on 4 vCPUs (AMD EPYC).", "Our DFT code, r²SCAN single point with band energies (6 atoms, 320 k-points, bands at 288 k-points): 5 s on 16 vCPUs (AMD EPYC).", "Our DFT code, r²SCAN single point with band energies (6 atoms, 320 k-points, bands at 4 k-points): 6 s on 4 vCPUs (AMD EPYC).", "Our DFT code, HSE06 single point with band energies, 2 runs (6 atoms, 100 k-points): 16 s (bands at 1 k-point) and 37 s (bands at 4 k-points) on 16 vCPUs (AMD EPYC).", "Our DFT code, r²SCAN single point with band energies (6 atoms, 160 k-points, bands at 4 k-points): 11 s on 4 vCPUs (Intel Xeon Platinum 8124M).", "Our DFT code, r²SCAN DFPT permittivity and Born charges with their ground state (6 atoms, 60 k-points): 2.5 min on 4 vCPUs (Intel Xeon 6975P-C).", "Our DFT code, r²SCAN DFPT Γ-point phonons with their ground state (6 atoms, 60 k-points): 5.3 min on 4 vCPUs (Intel Xeon Platinum 8488C).", "pydefect, finite-size charge corrections, 9 runs: 2 to 3 s each on 4 vCPUs (AMD EPYC), summing to 25 s.", "Its runs, timed or not, include those on the perfect crystal, and the semilocal search for the defect's structures."]}}